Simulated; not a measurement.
{"material": "P6₃/mmc Ti₃Al(0001) on Cmce Ga(001)", "family": "joints between two conductors", "design": {"substrate": "Ga", "film": "Ti3Al", "fit": 1}, "method": "One abrupt interface between two stoichiometric slabs in vacuum, at 0 K, with the film strained to the substrate. Indices are on the axes of each space group's standard setting. Each crystal was relaxed beforehand in r²SCAN+rVV10 in VASP. The learned potential PET-MAD ranked its faces and endings, and with D3 chose the arrangement, and but for magnetic metals and some other magnets set the film's thinning and inner displacements and each slab's far face, which DFT holds as they are. r²SCAN+rVV10 in our DFT code (PAW, 480 eV, dipole correction) relaxed up to 6 Å on each side of the interface, and the same atoms of each slab alone, for up to three pairs of endings. The values are those of the pair with the highest work of separation less the cost of its two cuts, which is the potential's less what the bare slabs gain in DFT.", "check_against_measurements": {"summary": "The works were compared with published values for 30 pairs. The 6 pairs of solid elements, whose values rest on estimated surface energies, were 0.27 J/m² off (root mean square), but the 24 of a metal on a carbide, nitride or boride, mostly measured as liquid drops and then raised by 28% (the median by which the solid metals' calculated surface energies exceed their liquids' measured surface tensions), were 1.3 J/m² too high on average, and their differences hardly beat predicting none (1.15 against 1.26 J/m²). The work functions of 41 faces, nearly all of elements, were 0.31 eV off, and 0.11 eV too low on average. Works between other compounds, and the distance, are unchecked. About a fifth of the library was added after this comparison: most of its magnets, ordered alloys and semimetals, every crystal of over 24 atoms, and those with Pr, Nd or a noble gas.", "properties": {"work of separation": {"bar": "missed, with an error in a change of 1.18 J/m², against a bar of 0.45 and 1.44 for predicting no change", "least_change_taken_as_resolved": "1.45 J/m²"}, "contact potential": {"bar": "missed, with an error in a change of 0.41 eV, against a bar of 0.30 and 0.82 for predicting no change", "least_change_taken_as_resolved": "0.45 eV"}}}, "warnings": ["Nothing tests how far the two crystals would react in time, or whether this interface could be grown. Other faces, endings or oxygen contents can give very different values."], "caution": "Some of these results are doubtful; see the notes after them.", "substrate": {"formula": "Ga", "space_group": "Cmce", "lattice_lengths_A": [4.465, 7.564, 4.483], "face": "(001)", "cells_in_the_ending": 1, "outer_planes_before_relaxing": "Ga, Ga at 0.8 Å, Ga at 2.2 Å, Ga at 3.0 Å", "bare_work_function_eV": 4.22}, "film": {"formula": "Ti3Al", "space_group": "P6_3/mmc", "lattice_lengths_A": [5.74, 5.74, 4.624], "face": "(0001)", "cells_in_the_ending": 1, "outer_planes_before_relaxing": "Ti₃Al, Ti₃Al at 2.3 Å", "on_the_relaxed_bare_face": "each element's outermost atom lies at a depth of 0.0 Å for Al and 0.1 Å for Ti", "note": "The lattice lengths are the unstrained crystal's, and the bare levels the strained film's.", "bare_work_function_eV": 4.31}, "fit": "4 cells of Ti₃Al(0001) on 7 of Ga(001), with [2-1-10] along [1-30], in 118.2 Å² and 164 atoms; the film is strained by +2.9% and +0.6% in the plane and −0.9% along its normal", "values": {"work_of_separation_J_per_m2": 3.03, "shortest_distance_across_A": 2.54, "contact_potential_eV": 0.08}, "standard_errors": {}, "definitions": {"work_of_separation_J_per_m2": "The energy to part the interface into two relaxed slabs, with the film still strained.", "shortest_distance_across_A": "The shortest distance between an atom of the substrate and one of the film.", "contact_potential_eV": "The film's work function less the substrate's, on the bare faces that join."}, "search": ["the learned potential PET-MAD, with D3's dispersion, relaxed 32 placings, and has a work of separation of 3.04 J/m² for this one", "Ga ends, before relaxing and in one cell of its face, in Ga, Ga at 0.8 Å, Ga at 2.2 Å, Ga at 3.0 Å", "Ti₃Al ends, before relaxing and in one cell of its face, in Ti₃Al, Ti₃Al at 2.3 Å"], "other_endings": [], "bonding": "shortest distance across 2.54 Å (Al–Ga, the film's atom first); contacts within 1.17 times their covalent radii and 0.7 Å of both atoms' shortest: Al–Ga 5.1 per nm² at 2.54–2.72 Å, Ti–Ga 28.8 per nm² at 2.58–3.23 Å", "structure": {"cell_A": [[-10.905, 3.845, 0.0], [1.975, -11.535, 0.0], [0.0, 0.0, 35.84]], "symbols": "Ga Ga Ga Ga Ga Ga Ga Ga Ga Ga Ga Ga Ga Ga Ga Ga Ga Ga Ga Ga Ga Ga Ga Ga Ga Ga Ga Ga Ga Ga Ga Ga Ga Ga Ga Ga Ga Ga Ga Ga Ga Ga Ga Ga Ga Ga Ga Ga Ga Ga Ga Ga Ga Ga Ga Ga Ga Ga Ga Ga Ga Ga Ga Ga Ga Ga Ga Ga Ga Ga Ga Ga Ga Ga Ga Ga Ga Ga Ga Ga Ga Ga Ga Ga Ti Ti Ti Al Ti Ti Ti Al Ti Ti Ti Al Ti Ti Ti Al Ti Ti Ti Al Ti Ti Ti Al Ti Ti Ti Al Ti Ti Ti Al Ti Ti Ti Al Ti Ti Ti Al Ti Ti Ti Al Ti Ti Ti Al Ti Ti Ti Al Ti Ti Ti Al Ti Ti Ti Al Ti Ti Ti Al Ti Ti Ti Al Ti Ti Ti Al Ti Ti Ti Al Ti Ti Ti Al", "substrate_atoms": 84, "positions_from_the_learned_potential_A": [[-4.63, -5.81, 6.63], [-2.41, -6.99, 6.61], [-5.69, -4.32, 8.63], [-1.27, -6.96, 9.17], [-4.42, -5.17, 10.81], [-2.39, -6.37, 11.53], [-5.65, -4.44, 13.01], [-1.16, -7.11, 13.7], [-4.53, -5.05, 15.36], [-2.49, -6.37, 15.74], [-5.39, -4.31, 17.76], [0.03, -6.61, 17.88], [-6.75, -1.97, 6.63], [-4.53, -3.14, 6.61], [-7.81, -0.48, 8.63], [-3.39, -3.12, 9.17], [-6.54, -1.32, 10.81], [-4.51, -2.52, 11.53], [-7.77, -0.6, 13.01], [-3.29, -3.21, 13.76], [-6.65, -1.26, 15.35], [-4.56, -2.42, 15.94], [-7.35, -0.46, 17.8], [-3.09, -3.0, 18.03], [-8.87, 1.88, 6.63], [-6.65, 0.7, 6.61], [-9.93, 3.37, 8.63], [-5.51, 0.73, 9.17], [-8.67, 2.52, 10.81], [-6.63, 1.32, 11.53], [-9.89, 3.25, 13.01], [-5.39, 0.63, 13.71], [-8.9, 2.47, 15.35], [-6.81, 1.32, 15.74], [-7.68, -8.04, 17.89], [-5.6, 1.64, 17.92], [-0.24, -5.81, 6.63], [-8.92, -3.14, 6.61], [-1.3, -4.32, 8.63], [-7.78, -3.12, 9.17], [-0.03, -5.17, 10.81], [-8.9, -2.52, 11.53], [-1.25, -4.44, 13.01], [-7.66, -3.22, 13.73], [-0.16, -5.21, 15.4], [-8.95, -2.61, 15.93], [-0.99, -4.25, 17.84], [-7.7, -3.18, 17.99], [-2.36, -1.97, 6.63], [-0.14, -3.14, 6.61], [-3.42, -0.48, 8.63], [-9.91, 0.73, 9.17], [-2.15, -1.32, 10.81], [-0.12, -2.52, 11.53], [-3.38, -0.6, 13.01], [-9.84, 0.53, 13.73], [-2.25, -1.18, 15.46], [-0.26, -2.58, 15.89], [-4.06, -0.56, 17.85], [-9.58, 0.87, 17.87], [-2.51, -9.66, 6.63], [-2.26, 0.7, 6.61], [-3.57, -8.17, 8.63], [0.85, -10.81, 9.17], [-2.3, -9.01, 10.81], [-0.27, -10.21, 11.53], [-3.52, -8.29, 13.01], [0.97, -10.89, 13.73], [-2.43, -9.03, 15.55], [-0.23, -10.11, 15.93], [-2.59, -7.47, 17.95], [-1.43, -0.14, 17.93], [-9.02, -5.81, 6.63], [-6.8, -6.99, 6.61], [0.82, -8.17, 8.63], [-5.66, -6.96, 9.17], [-8.81, -5.17, 10.81], [-6.78, -6.37, 11.53], [0.87, -8.29, 13.01], [-5.56, -7.1, 13.77], [-8.76, -5.18, 15.29], [-6.77, -6.49, 15.98], [1.21, -9.01, 17.81], [-5.24, -6.92, 18.02], [-3.72, -8.38, 29.12], [-4.19, -5.68, 29.12], [-1.64, -6.6, 29.13], [-6.49, -7.54, 29.23], [-5.92, -6.0, 26.93], [-5.42, -8.83, 26.93], [-8.12, -7.87, 26.93], [-3.18, -6.9, 26.87], [-3.73, -8.44, 24.61], [-4.24, -5.63, 24.61], [-1.56, -6.57, 24.61], [-6.49, -7.54, 24.61], [-5.9, -5.99, 22.33], [-5.41, -8.86, 22.33], [-8.11, -7.88, 22.33], [-3.17, -6.88, 22.32], [-3.75, -8.37, 20.08], [-4.2, -5.55, 20.02], [-1.45, -6.5, 20.12], [-6.47, -7.54, 20.2], [1.73, -10.3, 29.12], [1.26, -7.61, 29.12], [-7.09, -4.67, 29.13], [-1.04, -9.46, 29.23], [-0.47, -7.92, 26.93], [0.04, -10.75, 26.93], [-2.66, -9.8, 26.93], [-8.63, -4.98, 26.87], [1.72, -10.36, 24.61], [1.21, -7.55, 24.61], [-7.01, -4.65, 24.61], [-1.03, -9.46, 24.61], [-0.46, -7.96, 22.3], [0.03, -10.75, 22.3], [-2.64, -9.8, 22.3], [-8.61, -5.0, 22.31], [1.72, -10.44, 20.04], [1.28, -7.58, 20.05], [-6.97, -4.7, 19.99], [-1.04, -9.48, 20.02], [-4.71, -2.61, 29.12], [-5.18, 0.08, 29.12], [-2.63, -0.83, 29.13], [-7.48, -1.77, 29.23], [-6.91, -0.23, 26.93], [-6.4, -3.06, 26.93], [-9.1, -2.11, 26.93], [-4.17, -1.13, 26.87], [-4.72, -2.67, 24.61], [-5.23, 0.14, 24.61], [-2.55, -0.81, 24.61], [-7.47, -1.77, 24.61], [-6.95, -0.23, 22.33], [-6.43, -3.07, 22.31], [-9.14, -2.11, 22.33], [-4.21, -1.15, 22.34], [-4.78, -2.7, 20.05], [-5.32, 0.13, 20.07], [-2.64, -0.9, 20.11], [-7.5, -1.77, 20.15], [0.75, -4.54, 29.12], [0.27, -1.84, 29.12], [-8.08, 1.09, 29.13], [-2.02, -3.69, 29.23], [-1.46, -2.15, 26.93], [-0.95, -4.99, 26.93], [-3.65, -4.03, 26.93], [-9.62, 0.79, 26.87], [0.73, -4.6, 24.61], [0.22, -1.78, 24.61], [-8.0, 1.12, 24.61], [-2.02, -3.7, 24.61], [-1.44, -2.13, 22.36], [-0.92, -4.97, 22.36], [-3.65, -4.01, 22.34], [-9.62, 0.8, 22.27], [0.72, -4.62, 19.98], [0.17, -1.73, 20.0], [-7.96, 1.16, 19.94], [-1.99, -3.68, 20.24]], "relaxed_positions_A": [[-4.63, -5.81, 6.63], [-2.41, -6.99, 6.61], [-5.69, -4.32, 8.63], [-1.27, -6.96, 9.17], [-4.42, -5.17, 10.81], [-2.39, -6.37, 11.53], [-5.65, -4.44, 13.01], [-1.17, -7.14, 13.74], [-4.51, -5.1, 15.32], [-2.39, -6.26, 15.83], [-5.43, -4.4, 17.73], [0.06, -6.59, 17.91], [-6.75, -1.97, 6.63], [-4.53, -3.14, 6.61], [-7.81, -0.48, 8.63], [-3.39, -3.12, 9.17], [-6.54, -1.32, 10.81], [-4.51, -2.52, 11.53], [-7.77, -0.6, 13.01], [-3.27, -3.21, 13.78], [-6.62, -1.25, 15.33], [-4.58, -2.47, 15.95], [-7.31, -0.44, 17.81], [-3.12, -3.13, 18.04], [-8.87, 1.88, 6.63], [-6.65, 0.7, 6.61], [-9.93, 3.37, 8.63], [-5.51, 0.73, 9.17], [-8.67, 2.52, 10.81], [-6.63, 1.32, 11.53], [-9.89, 3.25, 13.01], [-5.38, 0.61, 13.73], [-8.87, 2.51, 15.33], [-6.79, 1.33, 15.77], [-7.71, -7.99, 17.94], [-5.55, 1.66, 17.93], [-0.24, -5.81, 6.63], [-8.92, -3.14, 6.61], [-1.3, -4.32, 8.63], [-7.78, -3.12, 9.17], [-0.03, -5.17, 10.81], [-8.9, -2.52, 11.53], [-1.25, -4.44, 13.01], [-7.66, -3.24, 13.75], [-0.1, -5.19, 15.36], [-8.89, -2.51, 15.93], [-0.94, -4.2, 17.83], [-7.73, -3.23, 17.98], [-2.36, -1.97, 6.63], [-0.14, -3.14, 6.61], [-3.42, -0.48, 8.63], [-9.91, 0.73, 9.17], [-2.15, -1.32, 10.81], [-0.12, -2.52, 11.53], [-3.38, -0.6, 13.01], [-9.82, 0.55, 13.74], [-2.28, -1.15, 15.48], [-0.25, -2.51, 15.9], [-4.05, -0.65, 17.88], [-9.56, 0.9, 17.88], [-2.51, -9.66, 6.63], [-2.26, 0.7, 6.61], [-3.57, -8.17, 8.63], [0.85, -10.81, 9.17], [-2.3, -9.01, 10.81], [-0.27, -10.21, 11.53], [-3.52, -8.29, 13.01], [0.97, -10.91, 13.75], [-2.42, -8.99, 15.54], [-0.22, -10.07, 15.94], [-2.61, -7.44, 17.98], [-1.44, -0.13, 17.98], [-9.02, -5.81, 6.63], [-6.8, -6.99, 6.61], [0.82, -8.17, 8.63], [-5.66, -6.96, 9.17], [-8.81, -5.17, 10.81], [-6.78, -6.37, 11.53], [0.87, -8.29, 13.01], [-5.57, -7.14, 13.78], [-8.76, -5.14, 15.3], [-6.77, -6.44, 16.02], [1.2, -9.03, 17.84], [-5.24, -6.99, 18.09], [-3.73, -8.39, 29.15], [-4.2, -5.69, 29.15], [-1.65, -6.6, 29.16], [-6.5, -7.55, 29.26], [-5.94, -6.0, 26.96], [-5.43, -8.84, 26.96], [-8.13, -7.88, 26.96], [-3.19, -6.91, 26.9], [-3.75, -8.45, 24.64], [-4.25, -5.63, 24.63], [-1.57, -6.58, 24.64], [-6.5, -7.55, 24.64], [-5.9, -5.99, 22.35], [-5.42, -8.9, 22.36], [-8.13, -7.89, 22.37], [-3.19, -6.88, 22.37], [-3.74, -8.36, 20.11], [-4.21, -5.54, 20.05], [-1.48, -6.49, 20.15], [-6.48, -7.57, 20.26], [1.72, -10.31, 29.15], [1.25, -7.61, 29.15], [-7.1, -4.68, 29.16], [-1.05, -9.47, 29.26], [-0.48, -7.92, 26.96], [0.02, -10.76, 26.96], [-2.68, -9.8, 26.96], [-8.65, -4.99, 26.9], [1.71, -10.37, 24.64], [1.2, -7.55, 24.63], [-7.03, -4.66, 24.64], [-1.05, -9.47, 24.64], [-0.48, -7.96, 22.3], [0.02, -10.75, 22.32], [-2.67, -9.82, 22.31], [-8.62, -5.0, 22.35], [1.71, -10.45, 20.1], [1.28, -7.61, 20.08], [-7.0, -4.75, 20.0], [-1.05, -9.5, 20.05], [-4.72, -2.62, 29.15], [-5.19, 0.08, 29.15], [-2.64, -0.84, 29.16], [-7.49, -1.78, 29.26], [-6.92, -0.24, 26.96], [-6.42, -3.07, 26.96], [-9.12, -2.11, 26.96], [-4.18, -1.14, 26.9], [-4.73, -2.68, 24.64], [-5.24, 0.14, 24.63], [-2.56, -0.81, 24.64], [-7.49, -1.78, 24.64], [-6.98, -0.24, 22.34], [-6.43, -3.09, 22.31], [-9.16, -2.11, 22.33], [-4.23, -1.15, 22.38], [-4.79, -2.7, 20.05], [-5.33, 0.11, 20.07], [-2.64, -0.92, 20.17], [-7.52, -1.8, 20.16], [0.73, -4.54, 29.15], [0.26, -1.85, 29.15], [-8.09, 1.09, 29.16], [-2.04, -3.7, 29.26], [-1.47, -2.16, 26.96], [-0.96, -4.99, 26.96], [-3.66, -4.03, 26.96], [-9.63, 0.78, 26.9], [0.72, -4.6, 24.64], [0.21, -1.79, 24.63], [-8.01, 1.11, 24.64], [-2.03, -3.7, 24.64], [-1.43, -2.12, 22.37], [-0.93, -4.98, 22.37], [-3.67, -4.0, 22.35], [-9.62, 0.79, 22.31], [0.72, -4.62, 20.01], [0.17, -1.75, 20.02], [-7.97, 1.16, 19.96], [-1.99, -3.67, 20.25]], "largest_force_eV_per_A": 0.025}, "notes_on_the_results": {"warnings": ["The joined cell has rearranged, moving an atom of Ga in Ga by 1.4 Å, and another search could end elsewhere."]}, "run_times": ["structure search with the learned potential PET-MAD and D3 (164 atoms): 342 s on 16 vCPUs (AMD EPYC).", "r²SCAN+rVV10 relaxation of a slab in our DFT code, 3 runs (80 to 164 atoms): 94 to 444 s each on 16 vCPUs (AMD EPYC).", "r²SCAN+rVV10 single point of a slab in our DFT code (164 atoms): 297 s on 60 vCPUs (Intel Xeon).", "r²SCAN+rVV10 single point of a slab in our DFT code, 2 runs (80 to 84 atoms): 147 s each on 16 vCPUs (AMD EPYC)."]}